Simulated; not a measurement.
{"series": "Exchange of hydroxide, oxide or water for HF, to give W(VI) with 3 × fluoride, at a net charge of q", "what_changes": "the net charge q, by protons", "about": "These values are gathered from the members' own records, and the series may have further members that aren't given here. A pair of members is compared in the methods that have both. The methods disagree on it if two put it in opposite orders, each by more than any stated margin, and it's otherwise too close to tell if one is within that margin. Signs are counted likewise. A percentage is null where the mean size is within the margin. Agreement between methods doesn't show that they're right.", "quantities": [{"quantity": "log₁₀ K of exchange, with 12 outer waters", "methods_and_checks": ["Single points in def2-TZVPD and SMD water, with any CCSD(T) in a local approximation (DLPNO) and near its basis limit, on B3LYP-D4's structures and vibrations of the lowest forms that a learned potential proposed, at 25 °C. Any CCSD(T) has ωB97M-V's outer waters. All methods share their arrangements, which scatter by about 6 kJ/mol a solute, so small differences between members may be chance. We found too few measured constants of this sort to check it. As a rough guide, this is the check of our binding constants. Against 553 binding constants that were measured, or follow from measured constants, ωB97M-V's values with 12 outer waters were 2.5 powers of ten off on average (50% of their mean size), with a mean error of +1.8.", "The local approximation can err more for a metal's oxo ions than for other species. On seven such reactions it was within 0.04 eV of canonical CCSD(T) for four, and off by 1.0, 2.2 and 2.3 powers of ten for the rest, the last being for HMnO₄'s pKa with no outer waters, which it puts at −2.0 against the canonical −4.3 (about 50% off)."], "members": [{"member": "q = 0", "note": "[WO₂F₂(H₂O)₂] + HF ⇌ [WOF₃(OH)(H₂O)] + H₂O.", "ωB97M-V": -0.2, "PBE0-D3(BJ)": -0.4, "r²SCAN-D4": -0.5}, {"member": "q = −1", "note": "[WO₂F₂(OH)(H₂O)]⁻ + HF ⇌ [WO₂F₃(H₂O)]⁻ + H₂O.", "ωB97M-V": 2.0, "PBE0-D3(BJ)": 1.4, "r²SCAN-D4": 1.0, "CCSD(T)": 1.6}, {"member": "q = −2", "note": "[WO₂F₂(OH)₂]²⁻ + HF ⇌ [WO₂F₃(OH)]²⁻ + H₂O. Its record lists a doubt.", "ωB97M-V": 2.4, "PBE0-D3(BJ)": 3.3, "r²SCAN-D4": 1.8, "CCSD(T)": 1.8}]}, {"quantity": "log₁₀ K of exchange, with no outer waters", "methods_and_checks": ["Single points in def2-TZVPD and SMD water, with any CCSD(T) in a local approximation (DLPNO) and near its basis limit, on B3LYP-D4's structures and vibrations of the lowest forms that a learned potential proposed, at 25 °C. Each species' form was chosen by ωB97M-V, allowing for outer waters, and so needn't be its lowest without them, or in another method. We found too few measured constants of this sort to check it. As a rough guide, this is the check of our binding constants. Against 553 binding constants that were measured, or follow from measured constants, ωB97M-V's values with no outer waters were 9.3 powers of ten off on average (185% of their mean size), with a mean error of +9.3.", "The local approximation can err more for a metal's oxo ions than for other species. On seven such reactions it was within 0.04 eV of canonical CCSD(T) for four, and off by 1.0, 2.2 and 2.3 powers of ten for the rest, the last being for HMnO₄'s pKa with no outer waters, which it puts at −2.0 against the canonical −4.3 (about 50% off)."], "members": [{"member": "q = 0", "note": "[WO₂F₂(H₂O)₂] + HF ⇌ [WOF₃(OH)(H₂O)] + H₂O.", "ωB97M-V": 3.5, "PBE0-D3(BJ)": 3.3, "LC-ωPBE-D3(BJ)": 4.2}, {"member": "q = −1", "note": "[WO₂F₂(OH)(H₂O)]⁻ + HF ⇌ [WO₂F₃(H₂O)]⁻ + H₂O.", "ωB97M-V": 6.6, "PBE0-D3(BJ)": 6.3, "r²SCAN-D4": 7.0, "LC-ωPBE-D3(BJ)": 6.9, "CCSD(T)": 6.2}, {"member": "q = −2", "note": "[WO₂F₂(OH)₂]²⁻ + HF ⇌ [WO₂F₃(OH)]²⁻ + H₂O. Its record lists a doubt.", "ωB97M-V": 9.0, "PBE0-D3(BJ)": 8.8, "r²SCAN-D4": 9.3, "LC-ωPBE-D3(BJ)": 9.4, "CCSD(T)": 8.4}]}, {"quantity": "the product's shortest bond from the centre to that ligand, in Å", "methods_and_checks": ["B3LYP-D4 in C-PCM water, with no outer waters. Each species' form was chosen by ωB97M-V, allowing for outer waters, and so needn't be its lowest without them, or in another method."], "members": [{"member": "q = 0", "note": "In [WOF₃(OH)(H₂O)].", "B3LYP-D4": 1.898}, {"member": "q = −1", "note": "In [WO₂F₃(H₂O)]⁻.", "B3LYP-D4": 1.932}, {"member": "q = −2", "note": "In [WO₂F₃(OH)]²⁻.", "B3LYP-D4": 1.974}]}]}